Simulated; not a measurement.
{"series": "Ions by the loss of H from MH3(NiPr2), in the gas", "what_changes": "the central atom, M", "about": "These values are gathered from the members' own records, and the series may have further members that aren't given here. A pair of members is compared in the methods that have both. The methods disagree on it if two put it in opposite orders, each by more than any stated margin, and it's otherwise too close to tell if one is within that margin. Signs are counted likewise. A percentage is null where the mean size is within the margin. Agreement between methods doesn't show that they're right.", "quantities": [{"quantity": "the threshold at 0 K of dissociative attachment, with the electron on what is lost, in eV", "methods_and_checks": ["A threshold is the least energy that an electron has to bring for the parts at rest, with no barrier or resonance calculated, and a negative one means that the step gives out energy. Single points in PySCF, in a triple-zeta basis with diffuse functions (quadruple zeta for CCSD(T)), on ωB97X-D3(BJ) structures, with a shared spin–orbit shift and, unless the value is vertical, zero-point energy. A member may never have been made. Each ion has the lowest form that any start reached. Other isomers weren't searched for, and may lie lower. Thresholds of attachment aren't checked against measurements."], "members": [{"member": "e⁻ + SiH3(NiPr2) → SiH2(NiPr2) + H⁻", "ωB97M-V": 3.03, "PBE0-D3(BJ)": 2.97, "r²SCAN-D4": 2.88, "B2GP-PLYP-D3(BJ)": 3.17, "CCSD(T)": 3.06}, {"member": "e⁻ + GeH3(NiPr2) → GeH2(NiPr2) + H⁻", "ωB97M-V": 2.55, "PBE0-D3(BJ)": 2.58, "r²SCAN-D4": 2.47, "B2GP-PLYP-D3(BJ)": 2.74}, {"member": "e⁻ + SnH3(NiPr2) → SnH2(NiPr2) + H⁻", "ωB97M-V": 2.25, "PBE0-D3(BJ)": 2.25, "r²SCAN-D4": 2.11, "B2GP-PLYP-D3(BJ)": 2.38}], "agreement": {"margin": 0.05, "all methods": {"on_each_member's_sign": {"agree": 3, "disagree": 0}, "on_each_pair's_order": {"agree": 3, "disagree": 0}}, "PBE0-D3(BJ) against ωB97M-V": {"on_each_member's_sign": {"agree": 3, "disagree": 0}, "on_each_pair's_order": {"agree": 3, "disagree": 0}, "mean_difference": -0.01, "mean_absolute_difference_as_percent_of_the_mean_size": 1.1, "mean_absolute_difference_in_changes_between_members_as_percent_of_their_mean_size": 11.5}, "r²SCAN-D4 against ωB97M-V": {"on_each_member's_sign": {"agree": 3, "disagree": 0}, "on_each_pair's_order": {"agree": 3, "disagree": 0}, "mean_difference": -0.123, "mean_absolute_difference_as_percent_of_the_mean_size": 4.7, "mean_absolute_difference_in_changes_between_members_as_percent_of_their_mean_size": 9.0}, "B2GP-PLYP-D3(BJ) against ωB97M-V": {"on_each_member's_sign": {"agree": 3, "disagree": 0}, "on_each_pair's_order": {"agree": 3, "disagree": 0}, "mean_difference": 0.153, "mean_absolute_difference_as_percent_of_the_mean_size": 5.9, "mean_absolute_difference_in_changes_between_members_as_percent_of_their_mean_size": 7.7}}}, {"quantity": "the threshold at 0 K of dissociative ionisation, in eV", "methods_and_checks": ["A threshold is the least energy that an electron has to bring for the parts at rest, with no barrier or resonance calculated, and a negative one means that the step gives out energy. Single points in PySCF, in a triple-zeta basis with diffuse functions (quadruple zeta for CCSD(T)), on ωB97X-D3(BJ) structures, with a shared spin–orbit shift and, unless the value is vertical, zero-point energy. A member may never have been made. Each ion has the lowest form that any start reached. Other isomers weren't searched for, and may lie lower. The check that follows covers only the members that are marked as within it. On 16 measured thresholds of dissociative ionisation (of halomethanes, three hydrides and three carbonyls), ωB97M-V is off by a mean of 0.25 eV (2.1%), which passes the limit of 3% that was set beforehand, as do its trends."], "members": [{"member": "e⁻ + SiH3(NiPr2) → SiH2(NiPr2)⁺ + H + 2 e⁻", "ωB97M-V": 9.71, "PBE0-D3(BJ)": 9.64, "r²SCAN-D4": 9.67, "B2GP-PLYP-D3(BJ)": 9.58, "CCSD(T)": 9.74}, {"member": "e⁻ + GeH3(NiPr2) → GeH2(NiPr2)⁺ + H + 2 e⁻", "ωB97M-V": 9.49, "PBE0-D3(BJ)": 9.37, "r²SCAN-D4": 9.42, "B2GP-PLYP-D3(BJ)": 9.32}, {"member": "e⁻ + SnH3(NiPr2) → SnH2(NiPr2)⁺ + H + 2 e⁻", "ωB97M-V": 9.38, "PBE0-D3(BJ)": 9.21, "r²SCAN-D4": 9.24, "B2GP-PLYP-D3(BJ)": 9.17}], "agreement": {"margin": 0.05, "all methods": {"on_each_member's_sign": {"agree": 3, "disagree": 0}, "on_each_pair's_order": {"agree": 3, "disagree": 0}}, "PBE0-D3(BJ) against ωB97M-V": {"on_each_member's_sign": {"agree": 3, "disagree": 0}, "on_each_pair's_order": {"agree": 3, "disagree": 0}, "mean_difference": -0.12, "mean_absolute_difference_as_percent_of_the_mean_size": 1.3, "mean_absolute_difference_in_changes_between_members_as_percent_of_their_mean_size": 30.3}, "r²SCAN-D4 against ωB97M-V": {"on_each_member's_sign": {"agree": 3, "disagree": 0}, "on_each_pair's_order": {"agree": 3, "disagree": 0}, "mean_difference": -0.0833, "mean_absolute_difference_as_percent_of_the_mean_size": 0.9, "mean_absolute_difference_in_changes_between_members_as_percent_of_their_mean_size": 30.3}, "B2GP-PLYP-D3(BJ) against ωB97M-V": {"on_each_member's_sign": {"agree": 3, "disagree": 0}, "on_each_pair's_order": {"agree": 3, "disagree": 0}, "mean_difference": -0.17, "mean_absolute_difference_as_percent_of_the_mean_size": 1.8, "mean_absolute_difference_in_changes_between_members_as_percent_of_their_mean_size": 24.2}}}, {"quantity": "the threshold at 0 K of dissociative attachment, with the electron on what remains, in eV", "methods_and_checks": ["A threshold is the least energy that an electron has to bring for the parts at rest, with no barrier or resonance calculated, and a negative one means that the step gives out energy. Single points in PySCF, in a triple-zeta basis with diffuse functions (quadruple zeta for CCSD(T)), on ωB97X-D3(BJ) structures, with a shared spin–orbit shift and, unless the value is vertical, zero-point energy. A member may never have been made. Each ion has the lowest form that any start reached. Other isomers weren't searched for, and may lie lower. Thresholds of attachment aren't checked against measurements."], "members": [{"member": "e⁻ + SiH3(NiPr2) → SiH2(NiPr2)⁻ + H", "ωB97M-V": 2.63, "PBE0-D3(BJ)": 2.56, "r²SCAN-D4": 2.6, "B2GP-PLYP-D3(BJ)": 2.71, "CCSD(T)": 2.65}, {"member": "e⁻ + GeH3(NiPr2) → GeH2(NiPr2)⁻ + H", "ωB97M-V": 1.78, "PBE0-D3(BJ)": 1.77, "r²SCAN-D4": 1.75, "B2GP-PLYP-D3(BJ)": 1.85}, {"member": "e⁻ + SnH3(NiPr2) → SnH2(NiPr2)⁻ + H", "ωB97M-V": 1.14, "PBE0-D3(BJ)": 1.08, "r²SCAN-D4": 1.03, "B2GP-PLYP-D3(BJ)": 1.09}], "agreement": {"margin": 0.05, "all methods": {"on_each_member's_sign": {"agree": 3, "disagree": 0}, "on_each_pair's_order": {"agree": 3, "disagree": 0}}, "PBE0-D3(BJ) against ωB97M-V": {"on_each_member's_sign": {"agree": 3, "disagree": 0}, "on_each_pair's_order": {"agree": 3, "disagree": 0}, "mean_difference": -0.0467, "mean_absolute_difference_as_percent_of_the_mean_size": 2.5, "mean_absolute_difference_in_changes_between_members_as_percent_of_their_mean_size": 4.0}, "r²SCAN-D4 against ωB97M-V": {"on_each_member's_sign": {"agree": 3, "disagree": 0}, "on_each_pair's_order": {"agree": 3, "disagree": 0}, "mean_difference": -0.0567, "mean_absolute_difference_as_percent_of_the_mean_size": 3.1, "mean_absolute_difference_in_changes_between_members_as_percent_of_their_mean_size": 5.4}, "B2GP-PLYP-D3(BJ) against ωB97M-V": {"on_each_member's_sign": {"agree": 3, "disagree": 0}, "on_each_pair's_order": {"agree": 3, "disagree": 0}, "mean_difference": 0.0333, "mean_absolute_difference_as_percent_of_the_mean_size": 3.6, "mean_absolute_difference_in_changes_between_members_as_percent_of_their_mean_size": 8.7}}}]}